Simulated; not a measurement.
{"formula": "LiScCl4", "space_group": "P2/m", "property": "band gap", "method": {"name": "HSE06, without phonons or spin–orbit coupling, but for the values that name the coupling", "program": "dft"}, "caution": "The crystal's structure or ground state is in some doubt; see the notes after the results.", "values": {"band_gap_eV": 4.52, "gap_type": "direct", "valence_top_at": "Γ", "conduction_bottom_at": "Γ", "least_direct_gap_eV": 4.52, "band_gap_with_spin_orbit_eV": 4.5}, "structure": {"cell": {"a": 6.304, "b": 3.673, "c": 5.805, "beta": 88.65}, "sites": [["Li", "1a", 0, 0, 0], ["Sc", "1e", 0.5, 0.5, 0], ["Cl", "2m", 0.3382, 0, 0.2447], ["Cl", "2n", 0.1812, 0.5, 0.7706]], "relaxed_in": "r²SCAN+rVV10", "starting_structure": "a calculated one from the Alexandria database"}, "ground_state": {"method": "r²SCAN+rVV10", "program": "dft", "energy_above_hull_meV_per_atom": 17, "band_gap_eV": 3.46, "magnetic_order": "none"}, "notes_on_the_results": {"notes": ["The gap with spin–orbit coupling is HSE06's, less the 0.02 eV that the coupling takes from the gap in r²SCAN on this structure.", "The remaining notes are on the crystal's structure and ground state.", "The crystal's relaxation moved far from the starting structure."], "on_the_method": {"known_error": "In our tests on ten ionic halides to which it gave 4 to 6 eV, HSE06 was 1.1 to 2.6 eV narrower than the measured band gap."}}, "run_times": {"this_property": ["HSE06 single point with band energies (6 atoms, 48 k-points, bands at 5 k-points): 5 s on 16 vCPUs (AMD EPYC).", "r²SCAN single point, 2 runs (6 atoms): 7 s (72 k-points) and 14 s (280 k-points) on 4 vCPUs.", "r²SCAN single point with band energies, 2 runs (6 atoms, 72 k-points): 9 s (bands at 5 k-points) and 11 s (bands at 153 k-points) on 4 vCPUs (AMD EPYC).", "r²SCAN+SOC single point with band energies (6 atoms, 72 k-points, with a search for the band edges over many further k-points): 5 s on 16 vCPUs (AMD EPYC).", "Together these used 5.4 vCPU-minutes.", "Of these, the runs added for a study of the band edges with spin–orbit coupling (methods run: r²SCAN, r²SCAN+SOC) used 4.1 vCPU-minutes.", "A calculation may also rest on runs that weren't added for it."]}}